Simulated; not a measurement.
{"formula": "Sr2Ni", "space_group": "C2/m", "property": "relaxed structure and formation energy", "method": {"name": "r²SCAN+rVV10", "program": "dft", "known_error": "On crystals of molecules or chains in our tests, it missed measured formation enthalpies by 0.07 eV per atom and volumes by 3% on average. Its competing phases and elements may have used one too. Put on one zero, their energies agreed within 0.13 meV per atom in nine of ten, but about one magnetic run in fifty ended in another state."}, "notes": ["A learned potential took the relaxation's first steps, and DFT finished it. No distortion of lower symmetry was looked for, except any that an order of spins or orbitals brings, so the crystal may be unstable against one.", "The hull is built from a list of measured and predicted phases of these elements, in the same method. Most of those were relaxed by a learned potential and then loosely by DFT, which in a few left the potential's cell as it was.", "In our tests the cohesive energies of 22 transition metals missed by 0.4 eV per atom on average, and a compound carries its elements' errors in proportion.", "The states at the Fermi level are averaged over about 0.1 eV.", "A label such as Sr1 counts that element's sites, in the structure's order."], "caution": "Some of these results are doubtful; see the notes after them.", "values": {"formation_energy_eV_per_atom": 0.021, "energy_above_hull_meV_per_atom": 34, "cohesive_energy_eV_per_atom": 2.91, "band_gap_eV": 0.0, "states_at_fermi_level_per_eV_per_atom": 0.57, "unenhanced_sommerfeld_coefficient_mJ_per_K2_per_mol_of_atoms": 1.34, "density_g_per_cm3": 3.54, "volume_Å3_per_atom": 36.59, "magnetic_order": "antiferromagnetic", "kind_of_order_is_decided_in_this_method": false, "net_moment_μB_per_formula_unit": 0.0, "dimensions_of_bonding": 1, "is_polar": false, "nearest_neighbours_Å": {"Ni–Ni": 2.29, "Sr–Ni": 2.97}, "neighbours": {"Sr1": "3 Ni (1 at 2.97 and 2 at 3.16 Å)", "Sr2": "3 Ni (1 at 2.99 and 2 at 3.15 Å)", "Ni": "2 Ni at 2.29 Å (131° apart) and 6 Sr at 2.97 to 3.16 Å"}, "lowest_mixture_of_other_formulas": [{"formula": "Sr2Ni3", "space_group": "P-3m1", "share_of_atoms": 0.556, "formation_energy_eV_per_atom": -0.024, "structure_is_from": "OQMD"}, {"formula": "Sr", "share_of_atoms": 0.444}], "energy_above_that_mixture_meV_per_atom": 34}, "structure": {"cell": {"a": 15.787, "b": 4.163, "c": 6.798, "beta": 100.64}, "sites": [["Sr", "4i", 0.0915, 0, 0.2872], ["Sr", "4i", 0.3384, 0, 0.2039], ["Ni", "4i", 0.259, 0, 0.5705]], "relaxed_in": "r²SCAN+rVV10", "before_relaxation": {"source": "a calculated one from the Alexandria database", "space_group": "C2/m", "cell": {"a": 15.796, "b": 4.202, "c": 6.714, "beta": 100.68}, "sites": [["Sr", "4i", 0.0907, 0, 0.2899], ["Sr", "4i", 0.3384, 0, 0.1984], ["Ni", "4i", 0.2597, 0, 0.5795]]}}, "notes_on_the_results": {"notes": ["The strongest bonds, judged by their lengths, form chains, and the shortest contact between those is Sr–Sr at 4.12 Å.", "The formation energy is relative to fcc Sr (ferromagnetic in r²SCAN+rVV10, unlike the real metal; the moments lower it by about 8 meV per atom) and ferromagnetic fcc Ni.", "Learned potentials relaxed some other structures of this formula and put them higher, and DFT didn't calculate them. The nearest are in space groups I4/mcm, Pnma and P6_222, and are estimated to lie about 170, 175 and 210 meV per atom higher.", "The relaxed crystal is itself among the listed phases, one from Alexandria.", "The magnetic order is undecided, since the lowest states are too close to rank with confidence. DFT often gives a metal weak moments that the real one lacks, so this one's may not be real.", "The Sr–Sr contact of 4.12 Å isn't counted as a bond, but is at most 5% longer than the bonds in Sr metal, so the crystal's bonding may well be three-dimensional after all."]}, "run_times": {"relaxation_and_ground_state": ["The learned potential PET-OMat, first guess at the structure, which DFT may not use (6 atoms): 11 s on 4 vCPUs (Intel Xeon).", "r²SCAN+rVV10 single point, 7 runs: from 11 s (6 atoms, 160 k-points, light settings) to 55 s (12 atoms, 80 k-points, spin-polarised, light settings) on 4 vCPUs, summing to 3.6 min.", "r²SCAN+rVV10 single point, 2 runs (spin-polarised, light settings): 4 s (12 atoms, 96 k-points) and 5 s (24 atoms, 60 k-points) on one H100 GPU.", "r²SCAN+rVV10 single point, 8 runs (spin-polarised, light settings): from 8 s to 26 s (both of those: 12 atoms, 80 k-points) on 16 vCPUs, summing to 2.0 min.", "r²SCAN+rVV10 relaxation (6 atoms, 200 k-points, spin-polarised, 6 steps): 2.8 min on 4 vCPUs (Intel Xeon Platinum 8488C).", "r²SCAN+rVV10 relaxation (6 atoms, 432 k-points, spin-polarised, 5 steps): 6 s on one H100 GPU.", "r²SCAN+rVV10 relaxation, 2 runs (spin-polarised): 62 s (6 atoms, 576 k-points, 4 steps) and 81 s (12 atoms, 288 k-points, 5 steps) on 16 vCPUs (AMD EPYC).", "r²SCAN+rVV10 single point (6 atoms, 160 k-points, spin-polarised, light settings): 2.1 min on 16 vCPUs (AMD EPYC).", "r²SCAN+rVV10 single point with band energies (12 atoms, 288 k-points, bands at 168 k-points, spin-polarised): 58 s on 16 vCPUs (AMD EPYC).", "Together these used 2.4 vCPU-hours and 15 s of an H100."]}}